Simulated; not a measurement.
{"formula": "FeAl2O4", "space_group": "Fd-3m", "property": "relaxed structure and ground state", "method": {"name": "r²SCAN+D4", "program": "dft", "in_general": "The crystal is relaxed with density functional theory in a plane-wave PAW code, using r²SCAN+D4, with spin. That is r²SCAN, a meta-GGA functional, with the D4 correction for dispersion forces. DFT starts from a learned potential's guess (PET-MAD or PET-OMat) where that lies near the starting structure, and from the starting structure too where the guess goes far. A few collinear magnetic orders are tried wherever a moment survives, and the relaxation keeps the starting symmetry unless such an order lowers it. All this is at 0 K, for perfectly ordered crystals, without zero-point energy, spin–orbit coupling or a Hubbard U. D4 adds an attraction between pairs of atoms, whose strength goes by their elements, their numbers of neighbours and their estimated charges, and a term for triples. For many elements the pairs' strength can change abruptly with the number of neighbours, which put steps of up to 40 meV per atom in the energies of their measured crystals as we scaled the cells. Such steps turned up with Be, Na, Mg, K, Ca, Cr, Mn, Fe, Co, Ni, Rb, Sr, Tc, Ru, Pd, In, Sn, Cs, Ba, Eu, Re, Os, Tl and Pb, though seldom with some of them. Smaller ones, of up to about 7 meV per atom, also turned up with some of the other elements, most often Mo and W."}, "notes": ["The dispersion term of r²SCAN+D4 can change abruptly with an atom's number of neighbours. As we scaled measured crystals' cells, this put steps of up to 39 meV per atom in the energies of some with Fe. We didn't check this crystal or its elements' references for such a step. One could make its cell and energy wrong."], "caution": "Some of these results are doubtful; see the notes after them.", "values": {"volume_Å3_per_atom": 9.54, "density_g_per_cm3": 4.32, "formation_energy_eV_per_atom": -2.776, "band_gap_eV": 0.75, "least_direct_gap_eV": 0.77, "magnetic_order": "antiferromagnetic", "net_spin_moment_μB_per_formula_unit": 0.0, "largest_atomic_spin_moment_μB": 3.23}, "structure": {"origin_choice": 2, "cell": {"a": 8.114}, "sites": [["Fe", "8a", 0.125, 0.125, 0.125], ["Al", "16d", 0.5, 0.5, 0.5], ["O", "32e", 0.2651, 0.2651, 0.2651]], "relaxed_in": "r²SCAN+D4", "starting_structure": "a calculated one from the Materials Project", "before_relaxation": {"space_group": "Fd-3m", "origin_choice": 2, "cell": {"a": 8.127}, "sites": [["Fe", "8a", 0.125, 0.125, 0.125], ["Al", "16d", 0.5, 0.5, 0.5], ["O", "32e", 0.2652, 0.2652, 0.2652]]}}, "notes_on_the_results": {"notes": ["Relaxed FeAl₂O₄: space group Fd-3m, 14 atoms in the primitive cell, 9.54 Å³ per atom, 4.32 g/cm³", "Neighbours: Fe has 4 O at 1.97 Å [FeO₄ tetrahedron]. Al has 6 O at 1.91 Å [AlO₆ octahedron, angles 82 to 98°]. O has 3 Al at 1.91 Å and 1 Fe at 1.97 Å. The shortest Al–Al distance is 2.87 Å, Fe–Al 3.36 Å and Fe–Fe 3.51 Å.", "Formation energy: −2.776 eV per atom, from ferromagnetic bcc Fe (space group Im-3m), fcc Al (space group Fm-3m) and O₂ molecules.", "Magnetism: antiferromagnetic, with no net moment. Spins are opposed in all of the Fe–Fe pairs at 3.51 Å. The spins form alternating (100) layers, 2.0 Å apart. The moments within atomic spheres, whose radii are about 0.4 of each atom's shortest bond and so grow with it, are Fe ±3.23, O ±0.06 μB.", "This is the lowest state found from 20 collinear starts. On one structure close to the final one, rougher runs with fewer k-points give the states these energies in meV per Fe, by the share of Fe–Fe pairs that are opposed: this order (all at 3.51 Å and none at 5.69 Å), −25; 3/4 at 3.51 Å and half at 5.69 Å, −22; half at 3.51 Å and all at 5.69 Å, −17.8; half at 3.51 Å and none at 5.69 Å, −15.9; parallel, 0. With each relaxed and with the full k-points, this state lies 26 meV per Fe below parallel spins. The list leaves out further states, from −9.8 up.", "The starting symmetry leaves electrons in a partly filled degenerate level, so strains that split it were tried too, and led to this state.", "Parallel spins gain 195 meV per Fe on leaving the crystal's symmetry, under which the electrons share a degenerate level's orbitals equally. That comes from filling some of those orbitals rather than others, together with the distortion, and mostly from the filling if the atoms hardly move. The comparison of the orders allows for it.", "That distortion strains the crystal by up to 1.8% and shifts atoms by up to 0.03 Å, which is averaged out in the structure above.", "Band gap (r²SCAN+D4): 0.75 eV, indirect, from X to Γ. The least direct gap is 0.77 eV, at X."]}, "run_times": {"this_calculation": ["r²SCAN+D4 single point, 25 runs: from 2 s (14 atoms, 5×5×5 k-mesh, light settings) to 48 s (14 atoms, 7×7×7 k-mesh, spin-polarised) on 4 vCPUs, summing to 6.3 min.", "r²SCAN+D4 single point, 5 runs (28 atoms, spin-polarised): from 5 s (64 k-points, light settings) to 53 s (350 k-points) on 16 vCPUs, summing to 92 s.", "r²SCAN+D4 relaxation, 5 runs (spin-polarised): from 25 s (14 atoms, 7×7×7 k-mesh, 5 steps) to 82 s (28 atoms, 64 k-points, 5 steps) on 16 vCPUs, summing to 4.1 min.", "r²SCAN+D4 single point with band energies (14 atoms, 7×7×7 k-mesh, bands at 91 k-points, spin-polarised): 26 s on 16 vCPUs (Intel Xeon).", "r²SCAN+D4 single point with band energies (14 atoms, 7×7×7 k-mesh, bands at 6 k-points, spin-polarised): 57 s on 4 vCPUs (Intel Xeon).", "Together these used 2.1 vCPU-hours."]}}